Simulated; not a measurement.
{"formula": "MnCo2Pt9", "space_group": "P4/mmm", "property": "electric field gradients and quadrupole couplings", "method": {"name": "r²SCAN", "program": "dft", "known_error": "These runs use the DFT code's usual PAW data, as the ground state did."}, "notes": ["The gradients are for atoms at rest. Vzz is the tensor's principal value of largest size. A coupling is the size of eQVzz/h, for the isotope's tabulated quadrupole moment Q (Stone, IAEA, INDC(NDS)-0833, 2021). A site's number counts its element's sites in the structure's order.", "Spin–orbit coupling is left out, which can move the gradients at and beside Pt. In our tests it moved some heavy elements' by next to nothing, and Bi's in Bi₂Se₃ by over half.", "The gradients are those of the magnetic state, whose order, uneven filling of the orbitals or slight distortion can give a site a gradient or an asymmetry that the structure's symmetry forbids. Where it makes a site's atoms differ, the largest is given. An NQR line leaves out the hyperfine field of that order, which would split it.", "The remaining notes are on the crystal's structure and ground state.", "r²SCAN can give a metal moments that are too large, or that the real one lacks, and can choose the wrong order."], "caution": "Some of these results are doubtful; see the notes after them.", "structure": {"cell": {"a": 3.882, "c": 11.671}, "sites": [["Mn", "1a", 0, 0, 0], ["Co", "2g", 0, 0, 0.3351], ["Pt", "1c", 0.5, 0.5, 0], ["Pt", "2e", 0, 0.5, 0.5], ["Pt", "2h", 0.5, 0.5, 0.3346], ["Pt", "4i", 0, 0.5, 0.1695]], "relaxed_in": "r²SCAN", "starting_structure": "a calculated one from the Alexandria database"}, "values": {"sites": {"Mn": {"Vzz_1e21_V_per_m2": -0.19, "asymmetry": 0.0, "isotope": "55Mn", "quadrupole_coupling_size_MHz": 1.48, "highest_NQR_line_MHz": 0.444}, "Co": {"Vzz_1e21_V_per_m2": 0.26, "asymmetry": 0.0, "isotope": "59Co", "quadrupole_coupling_size_MHz": 2.63, "highest_NQR_line_MHz": 0.563}, "Pt1": {"Vzz_1e21_V_per_m2": -5.03, "asymmetry": 0.0, "Vzz_axis": "along c"}, "Pt2": {"Vzz_1e21_V_per_m2": -5.55, "asymmetry": 0.04, "Vzz_axis": "at right angles to c"}, "Pt3": {"Vzz_1e21_V_per_m2": -5.83, "asymmetry": 0.0, "Vzz_axis": "along c"}, "Pt4": {"Vzz_1e21_V_per_m2": -5.29, "asymmetry": 0.06, "Vzz_axis": "at right angles to c"}}}, "ground_state": {"method": "r²SCAN", "program": "dft", "energy_above_hull_meV_per_atom": 0, "magnetic_order": "ferromagnetic"}, "notes_on_the_results": {"notes": ["By Löwdin's projections in the DFT code, Pt2's d orbitals hold 8.98 electrons, and dxy + dx²−y² − (dxz + dyz)/2 − dz² is +0.08, with z along the axis of Vzz; Pt3's d orbitals hold 8.98 electrons, and dxy + dx²−y² − (dxz + dyz)/2 − dz² is +0.08, with z along the axis of Vzz; Pt4's d orbitals hold 9.00 electrons, and dxy + dx²−y² − (dxz + dyz)/2 − dz² is +0.09, with z along the axis of Vzz. These counts move charge from anions to cations, so they compare only between sites with like neighbours, and to about 0.03 electron. A positive imbalance makes Vzz more positive, but uneven p orbitals, which aren't counted, often outweigh it.", "The gradient at Pt1, Pt2, Pt3 and Pt4 is what is left of large parts that cancel.", "At Mn and Co, a coarser mesh of k-points may change the gradient by up to a quarter, or by 0.04 × 10²¹ V/m² where it is small.", "We haven't compared a gradient at Pt1, Pt2, Pt3 and Pt4 with measurement, so the known error doesn't cover it."]}, "run_times": {"this_property": ["r²SCAN single point with electric field gradients, 3 runs (12 atoms, 1,024 k-points, spin-polarised): 38 s to 2.0 min each on 16 vCPUs (Intel Xeon), summing to 4.3 min.", "r²SCAN search for the lowest filling of the orbitals with electric field gradients (12 atoms, 1,024 k-points, spin-polarised): 4.0 min on 16 vCPUs (Intel Xeon).", "r²SCAN single point with electric field gradients on a coarser k-mesh as a check (12 atoms, 486 k-points, spin-polarised): 3.9 min on 4 vCPUs (Intel Xeon).", "r²SCAN single point (12 atoms, 648 k-points, spin-polarised): 27 s on 16 vCPUs (AMD EPYC).", "Together these used 2.6 vCPU-hours."]}}